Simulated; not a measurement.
{"formula": "SrWO4", "space_group": "P4/nbm", "property": "point defect", "of": {"defect": "Sm on Sr's site"}, "method": {"name": "HSE06 supercell at one k-point, with the atoms held where r²SCAN left them after a search in PBEsol, and corrected for its size, with the 4f electrons of Sm held in the core, as many as Sm³⁺ has", "program": "VASP 6.6.1, with our DFT code for the band gap and the permittivities, and pydefect 0.10.1 for the correction", "known_error": "This sort of defect wasn't checked systematically, but donors' levels deeper than 0.1 eV were 0.3 eV from measured ones on average, and anion vacancies' 0.5 eV; any level at which the 4f shell of Sm gains or loses an electron is missing, and so is any charge that needs one."}, "notes": ["Charges from +1 to −1 were calculated, in a supercell of 48 atoms whose images lie 9.7 Å apart. There, at one mean-value k-point, away from Γ, VASP relaxed ten defect structures with PBEsol, and then, with r²SCAN, the best at each charge that the defect held. A relaxation stops, often at its first step in the second functional, once it is predicted to gain under 4 meV more in the first or 8 meV in the second, and that gain is counted. One that runs out of steps may have up to 50 meV left. The size correction (after Kumagai and Oba) uses a static permittivity of 8.8 to 9.4 by axis.", "Only the nearest neighbours are listed, so longer bonds may be left out.", "In such a compound of W, HSE06's gap may be too wide as well as too narrow, and the levels' depths err with it.", "The remaining notes are on the crystal's structure and ground state.", "In a wide-gap oxide of Ti, V, Nb, Ta, Mo or W, the gap in r²SCAN is typically 0 to 15% below the measured edge of absorption, by our tests."], "caution": "Some of these results are doubtful; see the notes after them.", "structure": {"origin_choice": 2, "cell": {"a": 5.864, "c": 5.079}, "sites": [["Sr", "2a", 0.25, 0.25, 0], ["W", "2d", 0.75, 0.25, 0.5], ["O", "8m", 0.0825, 0.9175, 0.2777]], "relaxed_in": "r²SCAN", "starting_structure": "a guess, made by putting other elements into another crystal's structure, and relaxing or resizing it with learned potentials"}, "values": {"host_band_gap_eV": 5.34, "stable_charges": [1, 0], "further_charges_may_be_stable": true, "transition_levels": [{"charges": "+1/0", "above_valence_band_eV": null, "below_conduction_band_eV": null}]}, "ground_state": {"method": "r²SCAN", "program": "our DFT code", "energy_above_hull_meV_per_atom": 46, "magnetic_order": "none"}, "notes_on_the_results": {"notes": ["VASP then ran HSE06 on two of the defect's structures and on the perfect cell, with the atoms held. Those are the states that were stable in r²SCAN or might become so, and the hybrid hasn't tested any other charge. The valence-band top is the perfect cell's highest level, moved by r²SCAN's step from its k-point to the true top, and the gap of 5.3 eV is HSE06's by our DFT code. These values leave out spin–orbit coupling, which narrows the ground state's gap by 0.03 eV.", "As the Fermi level rises through the gap, the defect's charge goes from +1 to 0. (+1/0) isn't settled: at a charge of 0, the study in r²SCAN, with self-interaction taken out, traps its electron, and the hybrid binds it less than that study does, and by under 0.6 eV if at all, on a structure from that study. It isn't known whether the defect can turn negative.", "Counting from the valence-band top, the study from r²SCAN's energies, in the same gap, has (+1/0) at 4.23 eV. That study's energy at a charge of 0 isn't plain r²SCAN's, whose self-interaction tends to spread a carrier. The trapped electron's energy is taken from its orbital, as calculated in the same structure without that carrier.", "At a charge of +1, it has 8 O at 2.44 Å, where Sr had 8 O at 2.60 Å.", "With self-interaction taken out, the study in r²SCAN traps an electron 1.11 eV from the conduction-band bottom, at a charge of 0. Methods can differ by half an eV or more on such a carrier, even on one structure.", "The 4f electrons of Sm are held in the core, so any band edge, level or trapping that they would bring is left out. At a charge of −1 the extra electrons spread widely from each of the search's usual starting structures that settled in PBEsol, whose conduction band lies too low. So four distorted starting structures were relaxed again at a k-point where that band lies 0.11 eV higher. None gave a settled structure with those electrons localised in the gap. A DX centre isn't ruled out.", "These further numbers aren't settled. A state at a charge of 0 isn't counted, since a carrier is bound less than in r²SCAN with its self-interaction taken out. If it is counted, then by HSE06's own states, at +1 and 0, (+1/0) lies 0.59 eV below the conduction-band bottom.", "No starting structure put a second electron into the first one's distortion, so a state with two may lie lower than any here, which would deepen its level or add one.", "The remaining notes are on the crystal's structure and ground state.", "The crystal's relaxation began in space group P2/c with 12 atoms in the primitive cell, and ended within 0.03 Å of the higher symmetry of space group P4/nbm.", "The crystal lies 46 meV per atom above another structure of this formula, one from the Materials Project in space group I4_1/a."]}, "run_times": {"this_property": ["Our DFT code, r²SCAN single point (12 atoms, 48 k-points): 6 s on 4 vCPUs (AMD EPYC).", "Our DFT code, HSE06 single point with band energies (12 atoms, 36 k-points, bands at 1 k-point): 20 s on 16 vCPUs (AMD EPYC).", "Our DFT code, r²SCAN single point with band energies (12 atoms, 108 k-points, bands at 4 k-points): 7 s on 4 vCPUs (AMD EPYC).", "Our DFT code, r²SCAN DFPT Γ-point phonons, permittivity and Born charges with their ground state (12 atoms, 48 k-points, further k-points of its own for the field's response): 15 s on 16 vCPUs (AMD EPYC).", "pydefect, finite-size charge corrections, 15 runs: 2 to 3 s each on 4 vCPUs (AMD EPYC), summing to 37 s.", "Its runs, timed or not, include those on the perfect crystal, and the semilocal search for the defect's structures."]}}